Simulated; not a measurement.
{"formula": "RbMgAsO4·6H2O", "space_group": "Pmn2_1", "property": "Raman spectrum", "method": {"name": "harmonic modes at Γ, from force constants by displacements in r²SCAN+rVV10, and Born charges and Raman tensors by perturbation theory in r²SCAN, with Placzek's formula for a powder's areas at 532 nm and 300 K, off resonance", "program": "The DFT code, with our own scripts for the modes, their symmetries and their areas", "known_error": "In our tests on 40 insulators, half of 110 measured Raman lines were met within 1.4%, and nine in ten within 7%; the line of largest area was the one that is measured strongest in 8 of 10 crystals (whose spectra we took from memory), and no efficiency was set against a measured one."}, "notes": ["Strongest means of largest area. Widths aren't calculated, and a narrow line may stand taller.", "A mode whose frequency is imaginary or zero has no Raman strength.", "Only a few kinds of bond are examined in naming a mode's motion, so it may also stretch others.", "A negative frequency is an imaginary one.", "Stability away from Γ wasn't calculated.", "The remaining notes are on the crystal's structure and ground state.", "The gap in r²SCAN+rVV10 is typically 20 to 30% too narrow, by our tests."], "caution": "Some of these results are doubtful; see the notes after them.", "structure": {"cell": {"a": 6.858, "b": 6.162, "c": 11.398}, "sites": [["Rb", "2a", 0, 0.1627, 0.01], ["Mg", "2a", 0, 0.1069, 0.3526], ["H", "2a", 0, 0.6564, 0.3855], ["H", "2a", 0, 0.7729, 0.5117], ["H", "4b", 0.1153, 0.4863, 0.235], ["H", "4b", 0.1776, 0.6998, 0.9221], ["H", "4b", 0.1773, 0.9076, 0.7052], ["H", "4b", 0.204, 0.2805, 0.5396], ["H", "4b", 0.2409, 0.8541, 0.2194], ["As", "2a", 0, 0.5219, 0.7174], ["O", "2a", 0, 0.4213, 0.2757], ["O", "2a", 0, 0.5493, 0.8642], ["O", "2a", 0, 0.7701, 0.6523], ["O", "2a", 0, 0.7968, 0.4249], ["O", "4b", 0.2037, 0.3916, 0.6723], ["O", "4b", 0.2092, 0.0081, 0.2355], ["O", "4b", 0.2233, 0.2087, 0.4626]], "relaxed_in": "r²SCAN+rVV10", "starting_structure": "a calculated one from the Materials Project"}, "values": {"lines_allowed_by_symmetry": 147, "strongest_line_cm-1": 3295, "strongest_line_percent_of_area": 21, "strongest_line_efficiency_1e-9_per_cm_per_sr": 70, "total_efficiency_1e-9_per_cm_per_sr": 330, "lines": [{"frequency_cm-1": -31, "symmetry": "A2", "area_percent_of_strongest": null, "kinetic_energy_and_motion": "O 70%; shifts H₂O groups"}, {"frequency_cm-1": 12, "symmetry": "B1", "area_percent_of_strongest": null, "kinetic_energy_and_motion": "O 56%, Rb 40%"}, {"frequency_cm-1": 30, "symmetry": "A2", "area_percent_of_strongest": null, "kinetic_energy_and_motion": "Rb 79%, O 17%"}, {"frequency_cm-1": 41, "symmetry": "A1", "area_percent_of_strongest": null, "kinetic_energy_and_motion": "Rb 54%, O 27%"}, {"frequency_cm-1": 45, "symmetry": "B2", "area_percent_of_strongest": null, "kinetic_energy_and_motion": "Rb 76%, O 17%"}, {"frequency_cm-1": 62, "symmetry": "A1", "area_percent_of_strongest": "<1", "kinetic_energy_and_motion": "O 39%, Rb 36%, As 20%"}, {"frequency_cm-1": 66, "symmetry": "A2", "area_percent_of_strongest": 1, "kinetic_energy_and_motion": "O 82%; shifts H₂O groups"}, {"frequency_cm-1": 69, "symmetry": "B1", "area_percent_of_strongest": 1, "kinetic_energy_and_motion": "O 62%, Rb 32%"}, {"frequency_cm-1": 74, "symmetry": "A1", "area_percent_of_strongest": "<1", "kinetic_energy_and_motion": "Rb 66%, O 27%"}, {"frequency_cm-1": 83, "symmetry": "B2", "area_percent_of_strongest": "<1", "kinetic_energy_and_motion": "Rb 75%, O 16%"}, {"frequency_cm-1": 94, "symmetry": "B1", "area_percent_of_strongest": "<1", "kinetic_energy_and_motion": "O 79%"}, {"frequency_cm-1": 97, "symmetry": "B2", "area_percent_of_strongest": "<1", "kinetic_energy_and_motion": "O 48%, As 35%; shifts AsO₄ groups"}, {"frequency_cm-1": 104, "symmetry": "A2", "area_percent_of_strongest": 1, "kinetic_energy_and_motion": "O 75%"}, {"frequency_cm-1": 112, "symmetry": "A1", "area_percent_of_strongest": "<1", "kinetic_energy_and_motion": "O 83%"}, {"frequency_cm-1": 123, "symmetry": "B2", "area_percent_of_strongest": 1, "kinetic_energy_and_motion": "O 83%; shifts H₂O groups"}, {"frequency_cm-1": 131, "symmetry": "A2", "area_percent_of_strongest": "<1", "kinetic_energy_and_motion": "O 87%"}, {"frequency_cm-1": 131, "symmetry": "A1", "area_percent_of_strongest": 2, "kinetic_energy_and_motion": "O 67%, As 17%"}, {"frequency_cm-1": 134, "symmetry": "B1", "area_percent_of_strongest": "<1", "kinetic_energy_and_motion": "O 94%"}, {"frequency_cm-1": 142, "symmetry": "B2", "area_percent_of_strongest": "<1", "kinetic_energy_and_motion": "O 77%; shifts H₂O groups"}, {"frequency_cm-1": 145, "symmetry": "A1", "area_percent_of_strongest": "<1", "kinetic_energy_and_motion": "O 66%, As 22%"}, {"frequency_cm-1": 146, "symmetry": "B1", "area_percent_of_strongest": "<1", "kinetic_energy_and_motion": "O 89%; shifts H₂O groups"}, {"frequency_cm-1": 158, "symmetry": "A1", "area_percent_of_strongest": 4, "kinetic_energy_and_motion": "O 62%, Mg 22%; shifts H₂O groups"}, {"frequency_cm-1": 159, "symmetry": "A2", "area_percent_of_strongest": "<1", "kinetic_energy_and_motion": "O 88%; shifts H₂O groups"}, {"frequency_cm-1": 165, "symmetry": "B2", "area_percent_of_strongest": "<1", "kinetic_energy_and_motion": "O 77%"}, {"frequency_cm-1": 173, "symmetry": "A2", "area_percent_of_strongest": "<1", "kinetic_energy_and_motion": "O 88%"}, {"frequency_cm-1": 174, "symmetry": "B1", "area_percent_of_strongest": "<1", "kinetic_energy_and_motion": "O 84%"}, {"frequency_cm-1": 180, "symmetry": "B2", "area_percent_of_strongest": "<1", "kinetic_energy_and_motion": "O 48%, As 28%, Mg 21%"}, {"frequency_cm-1": 209, "symmetry": "A2", "area_percent_of_strongest": "<1", "kinetic_energy_and_motion": "O 92%; shifts H₂O groups"}, {"frequency_cm-1": 209, "symmetry": "B1", "area_percent_of_strongest": "<1", "kinetic_energy_and_motion": "O 82%; shifts H₂O groups"}, {"frequency_cm-1": 223, "symmetry": "B2", "area_percent_of_strongest": "<1", "kinetic_energy_and_motion": "O 83%; shifts H₂O groups"}, {"frequency_cm-1": 224, "symmetry": "B1", "area_percent_of_strongest": "<1", "kinetic_energy_and_motion": "O 78%; shifts H₂O groups"}, {"frequency_cm-1": 228, "symmetry": "A1", "area_percent_of_strongest": "<1", "kinetic_energy_and_motion": "O 77%, Mg 17%; shifts H₂O groups"}, {"frequency_cm-1": 230, "symmetry": "A1", "area_percent_of_strongest": "<1", "kinetic_energy_and_motion": "O 76%, Mg 17%; shifts H₂O groups"}, {"frequency_cm-1": 232, "symmetry": "B2", "area_percent_of_strongest": "<1", "kinetic_energy_and_motion": "O 85%; shifts H₂O groups"}, {"frequency_cm-1": 240, "symmetry": "A2", "area_percent_of_strongest": "<1", "kinetic_energy_and_motion": "O 71%, Mg 18%"}, {"frequency_cm-1": 245, "symmetry": "B2", "area_percent_of_strongest": "<1", "kinetic_energy_and_motion": "O 70%, Mg 23%; shifts H₂O groups"}, {"frequency_cm-1": 252, "symmetry": "A1", "area_percent_of_strongest": 3, "kinetic_energy_and_motion": "O 86%; shifts H₂O groups"}, {"frequency_cm-1": 257, "symmetry": "A2", "area_percent_of_strongest": "<1", "kinetic_energy_and_motion": "O 80%; shifts H₂O groups"}, {"frequency_cm-1": 269, "symmetry": "A1", "area_percent_of_strongest": "<1", "kinetic_energy_and_motion": "O 91%; shifts H₂O groups"}, {"frequency_cm-1": 273, "symmetry": "B2", "area_percent_of_strongest": "<1", "kinetic_energy_and_motion": "O 86%; shifts H₂O groups"}, {"frequency_cm-1": 275, "symmetry": "B1", "area_percent_of_strongest": "<1", "kinetic_energy_and_motion": "O 88%; shifts H₂O groups"}, {"frequency_cm-1": 288, "symmetry": "A1", "area_percent_of_strongest": 1, "kinetic_energy_and_motion": "O 86%; shifts H₂O groups"}, {"frequency_cm-1": 307, "symmetry": "B2", "area_percent_of_strongest": 1, "kinetic_energy_and_motion": "O 89%; shifts H₂O groups"}, {"frequency_cm-1": 313, "symmetry": "A2", "area_percent_of_strongest": 2, "kinetic_energy_and_motion": "O 82%; shifts H₂O groups"}, {"frequency_cm-1": 313, "symmetry": "B1", "area_percent_of_strongest": 2, "kinetic_energy_and_motion": "O 89%; shifts H₂O groups"}, {"frequency_cm-1": 323, "symmetry": "B2", "area_percent_of_strongest": "<1", "kinetic_energy_and_motion": "O 78%; shifts H₂O groups"}, {"frequency_cm-1": 323, "symmetry": "B1", "area_percent_of_strongest": 2, "kinetic_energy_and_motion": "O 82%"}, {"frequency_cm-1": 328, "symmetry": "A1", "area_percent_of_strongest": 3, "kinetic_energy_and_motion": "O 89%; shifts H₂O groups"}, {"frequency_cm-1": 355, "symmetry": "A2", "area_percent_of_strongest": "<1", "kinetic_energy_and_motion": "O 94%; bends AsO₄ groups"}, {"frequency_cm-1": 358, "symmetry": "B2", "area_percent_of_strongest": 7, "kinetic_energy_and_motion": "O 80%"}, {"frequency_cm-1": 364, "symmetry": "A1", "area_percent_of_strongest": 4, "kinetic_energy_and_motion": "O 61%, Mg 24%; stretches Mg–O"}, {"frequency_cm-1": 373, "symmetry": "A2", "area_percent_of_strongest": "<1", "kinetic_energy_and_motion": "O 89%; shifts H₂O groups"}, {"frequency_cm-1": 375, "symmetry": "B2", "area_percent_of_strongest": 1, "kinetic_energy_and_motion": "O 82%; shifts H₂O groups"}, {"frequency_cm-1": 379, "symmetry": "A1", "area_percent_of_strongest": 4, "kinetic_energy_and_motion": "O 60%, As 19%, Mg 16%; bends AsO₄ groups"}, {"frequency_cm-1": 394, "symmetry": "B2", "area_percent_of_strongest": 3, "kinetic_energy_and_motion": "O 71%, As 19%; bends AsO₄ groups"}, {"frequency_cm-1": 396, "symmetry": "A1", "area_percent_of_strongest": "<1", "kinetic_energy_and_motion": "O 79%; shifts H₂O groups"}, {"frequency_cm-1": 400, "symmetry": "B1", "area_percent_of_strongest": 4, "kinetic_energy_and_motion": "O 91%"}, {"frequency_cm-1": 410, "symmetry": "B1", "area_percent_of_strongest": 2, "kinetic_energy_and_motion": "O 71%, As 18%; bends AsO₄ groups"}, {"frequency_cm-1": 419, "symmetry": "A2", "area_percent_of_strongest": 12, "kinetic_energy_and_motion": "O 77%, As 15%; bends AsO₄ groups"}, {"frequency_cm-1": 422, "symmetry": "B2", "area_percent_of_strongest": 2, "kinetic_energy_and_motion": "O 58%, Mg 36%; stretches Mg–O"}, {"frequency_cm-1": 427, "symmetry": "A1", "area_percent_of_strongest": 2, "kinetic_energy_and_motion": "O 78%; stretches Mg–O"}, {"frequency_cm-1": 456, "symmetry": "A1", "area_percent_of_strongest": 5, "kinetic_energy_and_motion": "O 83%"}, {"frequency_cm-1": 479, "symmetry": "B2", "area_percent_of_strongest": "<1", "kinetic_energy_and_motion": "O 89%; bends AsO₄ groups"}, {"frequency_cm-1": 483, "symmetry": "A2", "area_percent_of_strongest": "<1", "kinetic_energy_and_motion": "O 55%, Mg 37%; stretches Mg–O"}, {"frequency_cm-1": 486, "symmetry": "B1", "area_percent_of_strongest": "<1", "kinetic_energy_and_motion": "O 60%, Mg 32%; stretches Mg–O"}, {"frequency_cm-1": 487, "symmetry": "A1", "area_percent_of_strongest": 3, "kinetic_energy_and_motion": "O 67%, Mg 24%; stretches Mg–O"}, {"frequency_cm-1": 488, "symmetry": "B2", "area_percent_of_strongest": "<1", "kinetic_energy_and_motion": "O 63%, Mg 31%; stretches Mg–O"}, {"frequency_cm-1": 569, "symmetry": "B1", "area_percent_of_strongest": "<1", "kinetic_energy_and_motion": "H 96%; turns H₂O groups"}, {"frequency_cm-1": 573, "symmetry": "A2", "area_percent_of_strongest": "<1", "kinetic_energy_and_motion": "H 95%; turns H₂O groups"}, {"frequency_cm-1": 717, "symmetry": "A2", "area_percent_of_strongest": "<1", "kinetic_energy_and_motion": "H 97%; turns H₂O groups"}, {"frequency_cm-1": 723, "symmetry": "B1", "area_percent_of_strongest": "<1", "kinetic_energy_and_motion": "H 97%; turns H₂O groups"}, {"frequency_cm-1": 743, "symmetry": "B2", "area_percent_of_strongest": "<1", "kinetic_energy_and_motion": "H 90%; turns H₂O groups"}, {"frequency_cm-1": 746, "symmetry": "A1", "area_percent_of_strongest": 1, "kinetic_energy_and_motion": "H 77%, O 18%; turns H₂O groups"}, {"frequency_cm-1": 748, "symmetry": "A1", "area_percent_of_strongest": 2, "kinetic_energy_and_motion": "H 60%, O 32%; turns H₂O groups"}, {"frequency_cm-1": 759, "symmetry": "B2", "area_percent_of_strongest": 2, "kinetic_energy_and_motion": "O 54%, H 32%; stretches As–O antisymmetrically"}, {"frequency_cm-1": 771, "symmetry": "A2", "area_percent_of_strongest": "<1", "kinetic_energy_and_motion": "H 83%; turns H₂O groups"}, {"frequency_cm-1": 771, "symmetry": "B1", "area_percent_of_strongest": "<1", "kinetic_energy_and_motion": "H 85%; turns H₂O groups"}, {"frequency_cm-1": 783, "symmetry": "B1", "area_percent_of_strongest": 1, "kinetic_energy_and_motion": "O 51%, H 33%, As 16%; stretches As–O antisymmetrically"}, {"frequency_cm-1": 787, "symmetry": "A2", "area_percent_of_strongest": 4, "kinetic_energy_and_motion": "O 49%, H 36%, As 16%; stretches As–O antisymmetrically"}, {"frequency_cm-1": 788, "symmetry": "A1", "area_percent_of_strongest": 1, "kinetic_energy_and_motion": "H 63%, O 31%; turns H₂O groups"}, {"frequency_cm-1": 797, "symmetry": "A1", "area_percent_of_strongest": 15, "kinetic_energy_and_motion": "O 75%; stretches As–O"}, {"frequency_cm-1": 799, "symmetry": "B2", "area_percent_of_strongest": 6, "kinetic_energy_and_motion": "H 53%, O 36%"}, {"frequency_cm-1": 804, "symmetry": "B2", "area_percent_of_strongest": 6, "kinetic_energy_and_motion": "O 69%, H 29%; stretches As–O symmetrically"}, {"frequency_cm-1": 807, "symmetry": "A2", "area_percent_of_strongest": "<1", "kinetic_energy_and_motion": "H 96%; turns H₂O groups"}, {"frequency_cm-1": 808, "symmetry": "B1", "area_percent_of_strongest": 6, "kinetic_energy_and_motion": "H 94%; turns H₂O groups"}, {"frequency_cm-1": 813, "symmetry": "A1", "area_percent_of_strongest": 13, "kinetic_energy_and_motion": "O 68%, H 23%; stretches As–O"}, {"frequency_cm-1": 823, "symmetry": "B2", "area_percent_of_strongest": 1, "kinetic_energy_and_motion": "O 53%, H 40%; stretches As–O"}, {"frequency_cm-1": 830, "symmetry": "B1", "area_percent_of_strongest": "<1", "kinetic_energy_and_motion": "H 96%; turns H₂O groups"}, {"frequency_cm-1": 831, "symmetry": "A2", "area_percent_of_strongest": "<1", "kinetic_energy_and_motion": "H 96%; turns H₂O groups"}, {"frequency_cm-1": 838, "symmetry": "A1", "area_percent_of_strongest": 10, "kinetic_energy_and_motion": "H 75%, O 24%; turns H₂O groups"}, {"frequency_cm-1": 838, "symmetry": "B1", "area_percent_of_strongest": 2, "kinetic_energy_and_motion": "H 93%; turns H₂O groups"}, {"frequency_cm-1": 848, "symmetry": "A2", "area_percent_of_strongest": "<1", "kinetic_energy_and_motion": "H 91%; turns H₂O groups"}, {"frequency_cm-1": 849, "symmetry": "B2", "area_percent_of_strongest": "<1", "kinetic_energy_and_motion": "H 77%, O 20%; turns H₂O groups"}, {"frequency_cm-1": 858, "symmetry": "A1", "area_percent_of_strongest": "<1", "kinetic_energy_and_motion": "H 83%, O 15%; turns H₂O groups"}, {"frequency_cm-1": 866, "symmetry": "B2", "area_percent_of_strongest": "<1", "kinetic_energy_and_motion": "H 82%, O 15%; turns H₂O groups"}, {"frequency_cm-1": 892, "symmetry": "A2", "area_percent_of_strongest": "<1", "kinetic_energy_and_motion": "H 97%; turns H₂O groups"}, {"frequency_cm-1": 899, "symmetry": "B1", "area_percent_of_strongest": "<1", "kinetic_energy_and_motion": "H 97%; turns H₂O groups"}, {"frequency_cm-1": 914, "symmetry": "A2", "area_percent_of_strongest": "<1", "kinetic_energy_and_motion": "H 92%; turns H₂O groups"}, {"frequency_cm-1": 922, "symmetry": "B1", "area_percent_of_strongest": "<1", "kinetic_energy_and_motion": "H 94%; turns H₂O groups"}, {"frequency_cm-1": 927, "symmetry": "B1", "area_percent_of_strongest": "<1", "kinetic_energy_and_motion": "H 88%; turns H₂O groups"}, {"frequency_cm-1": 928, "symmetry": "A1", "area_percent_of_strongest": "<1", "kinetic_energy_and_motion": "H 91%; turns H₂O groups"}, {"frequency_cm-1": 933, "symmetry": "A2", "area_percent_of_strongest": "<1", "kinetic_energy_and_motion": "H 88%; turns H₂O groups"}, {"frequency_cm-1": 940, "symmetry": "B2", "area_percent_of_strongest": "<1", "kinetic_energy_and_motion": "H 86%; turns H₂O groups"}, {"frequency_cm-1": 963, "symmetry": "B2", "area_percent_of_strongest": "<1", "kinetic_energy_and_motion": "H 94%; turns H₂O groups"}, {"frequency_cm-1": 970, "symmetry": "A1", "area_percent_of_strongest": "<1", "kinetic_energy_and_motion": "H 93%; turns H₂O groups"}, {"frequency_cm-1": 974, "symmetry": "B1", "area_percent_of_strongest": "<1", "kinetic_energy_and_motion": "H 98%; turns H₂O groups"}, {"frequency_cm-1": 976, "symmetry": "A2", "area_percent_of_strongest": "<1", "kinetic_energy_and_motion": "H 99%; turns H₂O groups"}, {"frequency_cm-1": 980, "symmetry": "A1", "area_percent_of_strongest": "<1", "kinetic_energy_and_motion": "H 95%; turns H₂O groups"}, {"frequency_cm-1": 988, "symmetry": "B2", "area_percent_of_strongest": "<1", "kinetic_energy_and_motion": "H 95%; turns H₂O groups"}, {"frequency_cm-1": 991, "symmetry": "A1", "area_percent_of_strongest": "<1", "kinetic_energy_and_motion": "H 95%; turns H₂O groups"}, {"frequency_cm-1": 1002, "symmetry": "B2", "area_percent_of_strongest": "<1", "kinetic_energy_and_motion": "H 89%; turns H₂O groups"}, {"frequency_cm-1": 1666, "symmetry": "A1", "area_percent_of_strongest": "<1", "kinetic_energy_and_motion": "H 94%; bends H₂O groups"}, {"frequency_cm-1": 1667, "symmetry": "B2", "area_percent_of_strongest": "<1", "kinetic_energy_and_motion": "H 94%; bends H₂O groups"}, {"frequency_cm-1": 1677, "symmetry": "B1", "area_percent_of_strongest": "<1", "kinetic_energy_and_motion": "H 94%; bends H₂O groups"}, {"frequency_cm-1": 1686, "symmetry": "A2", "area_percent_of_strongest": "<1", "kinetic_energy_and_motion": "H 94%; bends H₂O groups"}, {"frequency_cm-1": 1695, "symmetry": "A2", "area_percent_of_strongest": "<1", "kinetic_energy_and_motion": "H 94%; bends H₂O groups"}, {"frequency_cm-1": 1698, "symmetry": "B2", "area_percent_of_strongest": "<1", "kinetic_energy_and_motion": "H 94%; bends H₂O groups"}, {"frequency_cm-1": 1703, "symmetry": "A1", "area_percent_of_strongest": "<1", "kinetic_energy_and_motion": "H 94%; bends H₂O groups"}, {"frequency_cm-1": 1704, "symmetry": "B1", "area_percent_of_strongest": "<1", "kinetic_energy_and_motion": "H 94%; bends H₂O groups"}, {"frequency_cm-1": 1719, "symmetry": "A1", "area_percent_of_strongest": "<1", "kinetic_energy_and_motion": "H 94%; bends H₂O groups"}, {"frequency_cm-1": 1719, "symmetry": "B2", "area_percent_of_strongest": "<1", "kinetic_energy_and_motion": "H 94%; bends H₂O groups"}, {"frequency_cm-1": 1734, "symmetry": "A1", "area_percent_of_strongest": 3, "kinetic_energy_and_motion": "H 94%; bends H₂O groups"}, {"frequency_cm-1": 1740, "symmetry": "B2", "area_percent_of_strongest": "<1", "kinetic_energy_and_motion": "H 94%; bends H₂O groups"}, {"frequency_cm-1": 2949, "symmetry": "B1", "area_percent_of_strongest": 10, "kinetic_energy_and_motion": "H 91%; stretches O–H antisymmetrically"}, {"frequency_cm-1": 2949, "symmetry": "A2", "area_percent_of_strongest": 27, "kinetic_energy_and_motion": "H 91%; stretches O–H antisymmetrically"}, {"frequency_cm-1": 2978, "symmetry": "A1", "area_percent_of_strongest": 13, "kinetic_energy_and_motion": "H 93%; stretches O–H"}, {"frequency_cm-1": 2996, "symmetry": "B1", "area_percent_of_strongest": 2, "kinetic_energy_and_motion": "H 93%; stretches O–H"}, {"frequency_cm-1": 2998, "symmetry": "A2", "area_percent_of_strongest": 7, "kinetic_energy_and_motion": "H 93%; stretches O–H"}, {"frequency_cm-1": 3005, "symmetry": "B2", "area_percent_of_strongest": 9, "kinetic_energy_and_motion": "H 93%; stretches O–H"}, {"frequency_cm-1": 3033, "symmetry": "A1", "area_percent_of_strongest": 20, "kinetic_energy_and_motion": "H 96%; stretches O–H symmetrically"}, {"frequency_cm-1": 3049, "symmetry": "B2", "area_percent_of_strongest": 7, "kinetic_energy_and_motion": "H 95%; stretches O–H"}, {"frequency_cm-1": 3056, "symmetry": "B1", "area_percent_of_strongest": 7, "kinetic_energy_and_motion": "H 93%; stretches O–H"}, {"frequency_cm-1": 3066, "symmetry": "A2", "area_percent_of_strongest": 11, "kinetic_energy_and_motion": "H 93%; stretches O–H"}, {"frequency_cm-1": 3106, "symmetry": "A1", "area_percent_of_strongest": 5, "kinetic_energy_and_motion": "H 92%; stretches O–H antisymmetrically"}, {"frequency_cm-1": 3110, "symmetry": "B2", "area_percent_of_strongest": 2, "kinetic_energy_and_motion": "H 93%; stretches O–H"}, {"frequency_cm-1": 3135, "symmetry": "A1", "area_percent_of_strongest": 9, "kinetic_energy_and_motion": "H 92%; stretches O–H antisymmetrically"}, {"frequency_cm-1": 3149, "symmetry": "A2", "area_percent_of_strongest": 2, "kinetic_energy_and_motion": "H 95%; stretches O–H"}, {"frequency_cm-1": 3163, "symmetry": "B2", "area_percent_of_strongest": 6, "kinetic_energy_and_motion": "H 94%; stretches O–H"}, {"frequency_cm-1": 3164, "symmetry": "B1", "area_percent_of_strongest": 10, "kinetic_energy_and_motion": "H 95%; stretches O–H"}, {"frequency_cm-1": 3169, "symmetry": "A1", "area_percent_of_strongest": 19, "kinetic_energy_and_motion": "H 96%; stretches O–H symmetrically"}, {"frequency_cm-1": 3219, "symmetry": "B1", "area_percent_of_strongest": 3, "kinetic_energy_and_motion": "H 94%; stretches O–H"}, {"frequency_cm-1": 3221, "symmetry": "B2", "area_percent_of_strongest": 4, "kinetic_energy_and_motion": "H 95%; stretches O–H symmetrically"}, {"frequency_cm-1": 3227, "symmetry": "A2", "area_percent_of_strongest": 3, "kinetic_energy_and_motion": "H 94%; stretches O–H"}, {"frequency_cm-1": 3295, "symmetry": "A1", "area_percent_of_strongest": 100, "kinetic_energy_and_motion": "H 96%; stretches O–H symmetrically"}, {"frequency_cm-1": 3303, "symmetry": "B2", "area_percent_of_strongest": 10, "kinetic_energy_and_motion": "H 94%; stretches O–H"}, {"frequency_cm-1": 3544, "symmetry": "A1", "area_percent_of_strongest": 9, "kinetic_energy_and_motion": "H 94%; stretches O–H"}, {"frequency_cm-1": 3548, "symmetry": "B2", "area_percent_of_strongest": 4, "kinetic_energy_and_motion": "H 94%; stretches O–H"}], "optical_modes_by_where_symmetry_allows_them": {"Raman": "33A2", "Raman and infrared": "41A1 + 32B1 + 41B2"}, "mean_electronic_permittivity": 2.33}, "ground_state": {"method": "r²SCAN+rVV10", "program": "dft", "energy_above_hull_meV_per_atom": 0, "magnetic_order": "none"}, "notes_on_the_results": {"notes": ["Its lines under 50 cm⁻¹ aren't counted among the strongest, in the shares or in the efficiencies. They lie close to the laser's own line, and their areas go nearly as the inverse square of an unsure frequency. As calculated, and in percent of the strongest line above 50 cm⁻¹, those areas are 4 at 12, under 1 at 30, 3 at 41 and under 1 at 45 cm⁻¹.", "In the vibration at 3295 cm⁻¹, with the largest move of an atom taken as 0.1 Å, the first-order changes of length include +0.01 to +0.11 Å for O–H (0.97 to 1.00 Å long, and changing most at 0.99).", "For the three strongest lines above 50 cm⁻¹, the sites with at least 15% of the kinetic energy are: H7 (38%) and H6 (32%) in the A1 line at 3295 cm⁻¹; H3 (79%) in the A2 line at 2949 cm⁻¹; H3 (82%) in the A1 line at 3033 cm⁻¹. An element's sites are numbered in the structure's order.", "The lowest frequency is too near zero to tell whether the crystal would distort, since for such a vibration a real one under 35 cm⁻¹ can't be told from an imaginary one.", "The polar mode at 12 cm⁻¹ is so soft that a small error in the forces would move it far.", "Polar modes are given at their transverse frequencies, with only the Raman area that is scattered within about 15 cm⁻¹ of those. Their longitudinal and oblique waves scatter at other frequencies, up to 3559 cm⁻¹, and are left out of the lines, the total and the shares."]}, "run_times": {"this_property": ["r²SCAN+rVV10 finite-difference Γ-point phonons with their ground state (50 atoms, 24 k-points): 5.6 min on 16 vCPUs (AMD EPYC).", "r²SCAN DFPT permittivity and Born charges with their ground state (50 atoms, 24 k-points, further k-points of its own for the field's response): 35 s on 16 vCPUs (Intel Xeon).", "r²SCAN DFPT Raman tensors and χ⁽²⁾ with their ground state (50 atoms, 18 k-points, further k-points of its own for the field's response): 1.8 min on 16 vCPUs (Intel Xeon).", "Together these used 2.1 vCPU-hours."]}}